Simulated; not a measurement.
{"formula": "CaZn2TeO6", "space_group": "R3", "property": "large polarons", "method": {"name": "r²SCAN, by Fröhlich's model and Feynman's solution of it, from the band masses, the Born charges and the vibrations at Γ", "program": "dft", "known_error": "In our tests on six simple semiconductors and halides, the electrons' coupling lay within 20% of the value that follows from measurements in five (listed by Devreese, arXiv:cond-mat/0004497) and was half of it in CuCl (whose measured phonon we took from memory), and holes, edges of d or f bands and compounds of Pb, Bi or Po weren't tested."}, "notes": ["Spin–orbit coupling is left out. Where an edge is made of the levels of Te, other than s levels, it can change that carrier's mass severalfold, and the other values change with the mass.", "Masses are in electron masses, at the polar phonons' energy from each band edge, and α is the Fröhlich coupling. The model leaves out short-range forces, which can trap a carrier whatever its α.", "Here k is in the reciprocal vectors of the cell that is given.", "The remaining notes are on the crystal's structure and ground state.", "The gap in r²SCAN is typically 20 to 30% too narrow, by our tests."], "caution": "Some of these results are doubtful; see the notes after them.", "values": {"electron_frohlich_coupling": 1.84, "electron_polaron_binding_meV": 106, "electron_polaron_mass_m_e": 0.48, "hole_frohlich_coupling": 6.99, "hole_polaron_binding_meV": null, "hole_polaron_mass_m_e": null, "mean_longitudinal_polar_phonon_meV": 56}, "structure": {"cell": {"a": 5.33, "c": 14.398}, "sites": [["Ca", "3a", 0, 0, 0], ["Zn", "3a", 0, 0, 0.217], ["Zn", "3a", 0, 0, 0.7251], ["Te", "3a", 0, 0, 0.5113], ["O", "9b", 0.0284, 0.3514, 0.1081], ["O", "9b", 0.0636, 0.6894, 0.2626]], "relaxed_in": "r²SCAN", "starting_structure": "a calculated one from the Alexandria database"}, "ground_state": {"method": "r²SCAN", "program": "dft", "energy_above_hull_meV_per_atom": 67, "magnetic_order": "none"}, "notes_on_the_results": {"notes": ["ε∞ is 3.81 and ε₀ is 15.6, and 1/ε∞ − 1/ε₀, as a mean over directions, is 0.195. The longitudinal polar modes that screen most lie between 20 and 90 meV. One mean stands for them only roughly.", "Electrons, at Γ: the conductivity mass is 0.34, and α uses ⟨√m⟩² = 0.34. Summed over the polar modes, α is 1.84, and with a mean phonon of 56 meV the length √(ħ/2mω) is 14.1 Å. The polaron is bound by 106 meV, and its mass is 0.48.", "Holes, at a point near k = (0, 0, 0.5): the conductivity mass is 4.7, and α uses ⟨√m⟩² = 4.9. Summed over the polar modes, α is 6.99, and with a mean phonon of 56 meV the length √(ħ/2mω) is 3.7 Å. The polaron is bound by 457 meV, and its mass is 76. The polaron's binding and mass count as no value, since so strongly coupled a carrier may well trap itself and hop, which a large polaron's model doesn't describe."]}, "run_times": {"this_property": ["r²SCAN DFPT Γ-point phonons, permittivity and Born charges with their ground state (10 atoms, 5×5×5 k-mesh, further k-points of its own for the field's response): 47 s on 16 vCPUs (Intel Xeon).", "r²SCAN single point with band energies, 3 runs (10 atoms, 98 k-points): from 15 s (bands at 1 k-point) to 36 s (bands at 134 k-points) on 4 vCPUs (Intel Xeon), summing to 77 s.", "Together these used 18 vCPU-minutes."]}}